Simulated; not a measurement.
{"formula": "La2PdCuAs2O2", "space_group": "P-4m2", "property": "relaxed structure and formation energy", "method": {"name": "r²SCAN", "program": "dft", "known_error": "On compounds other than oxides and halides in our tests, it missed measured formation enthalpies by 0.06 eV per atom and volumes by 1.6% on average. Its competing phases and elements may have used any of our builds. Put on one zero, their energies agreed within 0.13 meV per atom in nine of ten, but about one magnetic run in fifty ended in another state."}, "notes": ["A learned potential took the relaxation's first steps, and DFT finished it. No distortion of lower symmetry was looked for, except any that an order of spins or orbitals brings, so the crystal may be unstable against one.", "The hull is built from a list of measured and predicted phases of these elements, in the same method. Most of those were relaxed by a learned potential and then loosely by DFT, which in a few left the potential's cell as it was.", "In our tests the cohesive energies of 22 transition metals missed by 0.4 eV per atom on average, and a compound carries its elements' errors in proportion.", "The states at the Fermi level are averaged over about 0.1 eV.", "A label such as O1 counts that element's sites, in the structure's order.", "Our list of phases has no other structure of this formula, so none was compared.", "r²SCAN binds monovalent Cu in oxides too weakly against divalent Cu and the metal, by about 0.1 eV for each Cu atom in our test against measurement. So it makes Cu₂O unstable against CuO and Cu, though the real one is stable."], "structure": {"cell": {"a": 4.174, "c": 8.434}, "sites": [["La", "2g", 0, 0.5, 0.36], ["Pd", "1a", 0, 0, 0], ["Cu", "1b", 0.5, 0.5, 0], ["As", "2g", 0, 0.5, 0.8458], ["O", "1c", 0.5, 0.5, 0.5], ["O", "1d", 0, 0, 0.5]], "relaxed_in": "r²SCAN", "before_relaxation": {"source": "a calculated one from the Open Quantum Materials Database", "space_group": "P-4m2", "cell": {"a": 4.171, "c": 8.397}, "sites": [["La", "2g", 0, 0.5, 0.3593], ["Pd", "1a", 0, 0, 0], ["Cu", "1b", 0.5, 0.5, 0], ["As", "2g", 0, 0.5, 0.842], ["O", "1c", 0.5, 0.5, 0.5], ["O", "1d", 0, 0, 0.5]]}}, "values": {"formation_energy_eV_per_atom": -1.992, "energy_above_hull_meV_per_atom": 7, "cohesive_energy_eV_per_atom": 5.4, "band_gap_eV": 0.0, "states_at_fermi_level_per_eV_per_atom": 0.36, "unenhanced_sommerfeld_coefficient_mJ_per_K2_per_mol_of_atoms": 0.85, "density_g_per_cm3": 7.12, "volume_Å3_per_atom": 18.36, "magnetic_order": "none", "dimensions_of_bonding": 3, "is_polar": false, "nearest_neighbours_Å": {"La–O": 2.4, "Cu–As": 2.46, "Pd–As": 2.46}, "neighbours": {"La": "4 O at 2.40 Å and 4 As at 3.42 Å [1 more As at 4.10 Å]", "Pd": "4 As at 2.46 Å and 4 Cu at 2.95 Å [PdAs₄ tetrahedron, angles 106 to 116°]", "Cu": "4 As at 2.46 Å and 4 Pd at 2.95 Å [CuAs₄ tetrahedron, angles 106 to 116°]", "As": "2 Pd at 2.46 Å, 2 Cu at 2.46 Å and 4 La at 3.42 Å", "O1": "4 La at 2.40 Å", "O2": "4 La at 2.40 Å"}, "shortest_distances_of_other_pairs_Å": {"La–Pd": 3.68, "La–Cu": 3.68, "La–La": 3.78}, "lowest_mixture_of_other_formulas": [{"formula": "LaCuAsO", "space_group": "P4/nmm", "share_of_atoms": 0.5, "formation_energy_eV_per_atom": -1.935, "structure_is_from": "OQMD"}, {"formula": "LaPdAsO", "space_group": "P4/nmm", "share_of_atoms": 0.5, "formation_energy_eV_per_atom": -2.064, "structure_is_from": "Alexandria"}], "energy_above_that_mixture_meV_per_atom": 7}, "notes_on_the_results": {"notes": ["Through its 4 As and 4 O, La shares faces with 4 La, edges with 4 La, 2 Pd and 2 Cu, and corners with 4 La, 4 Pd and 4 Cu. Through its 4 As, Pd shares edges with 4 La and 4 Cu, and corners with 8 La and 4 Pd (Pd–As–Pd 116°). Through its 4 As, Cu shares edges with 4 La and 4 Pd, and corners with 8 La and 4 Cu (Cu–As–Cu 116°).", "The formation energy is relative to double hcp La, fcc Pd (ferromagnetic in r²SCAN, unlike the real metal; the moments lower that metal by about 10 meV per Pd atom), fcc Cu, black As (not its usual form) and O₂ molecules.", "No lower state came from starting with parallel or opposed spins. The first, coarse run had moments, which died in the relaxation."]}, "run_times": {"relaxation_and_ground_state": ["The learned potential PET-MAD, first guess at the structure, which DFT may not use (8 atoms): 15 s on 4 vCPUs (Intel Xeon).", "r²SCAN single point, 11 runs: from 13 s (8 atoms, 216 k-points, light settings) to 63 s (16 atoms, 144 k-points, spin-polarised, light settings) on 4 vCPUs (AMD EPYC), summing to 5.3 min.", "r²SCAN single point (16 atoms, 144 k-points, spin-polarised, light settings): 17 s on 16 vCPUs (AMD EPYC).", "r²SCAN relaxation, 2 runs (8 atoms, 294 k-points, spin-polarised, 5 steps): 12 to 13 s each on 16 vCPUs (AMD EPYC).", "r²SCAN single point with band energies (8 atoms, 294 k-points, bands at 160 k-points): 36 s on 4 vCPUs (AMD EPYC).", "Together these used 36 vCPU-minutes."]}}